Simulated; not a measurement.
{"material": "MgS₀.₅Se₀.₅/GaAs on GaAs(110)", "family": "junctions between semiconductors of different families", "design": {"substrate": "GaAs", "face": "110", "first": "MgS0.5Se0.5", "second": "GaAs"}, "junction": "MgS₀.₅Se₀.₅/GaAs on GaAs(110)", "substrate": "GaAs", "face": "110", "method": "VASP. Each layer is strained to the substrate's lattice and relaxed in r²SCAN+rVV10. Its band edges are HSE06's, plus the shift that spin–orbit coupling gives the valence edge in r²SCAN. A superlattice of the two, relaxed in r²SCAN, lines them up. An alloy's conduction edge is the centre of its lowest unfolded valley. Its valence edge comes from the centre of its cell's three top levels, split again by the standard three-band formula, with its parents' calculated splitting under this strain and the cell's own strength of spin–orbit coupling.", "check_against_measurements": {"summary": "Against 14 measured junctions between families, the barrier for holes missed by 0.38 eV on average and by up to 0.75. Ten have germanium or its tin alloy as one side, six of them from one laboratory, and all ten steps came out too large in size. Only two join a III–V to a II–VI, and both came out about 0.2 eV too small. The other two, with silicon and copper chloride, came out 0.6 eV too small, and silicon-rich layers were left out of these rules after that was seen. Ten were measured on (001), where the offset depends on the interface's make-up, and all were calculated on (110). Barriers for electrons missed by 0.34 on average, their changes were no better than predicting none, and the gaps weren't scored.", "properties": {"barrier for holes": {"bar": "missed, with values 0.38 eV off on average against a bar of 0.34, though its error in a change is 0.17 where predicting no change has 0.49", "least_change_taken_as_resolved": "0.65 eV"}}, "failed": {"barrier for electrons": "an error in a change of 0.34 eV, against a bar of 0.17 and 0.33 for predicting no change"}}, "limits": "The atoms are at rest and the interfaces abrupt. Each layer is taken as coherent and uniform, whether or not it could be grown so. This method's gaps are mostly too small, by up to about 0.3 eV in cubic III–V compounds, 0.5 in cubic II–VI ones and 0.9 in ZnO, so it can close a narrow gap that is really open. Real interfaces between families mix and dope each other, which is left out. Against the centre of the top levels in cells of 256 atoms, in r²SCAN without spin–orbit coupling, an alloy's valence edge was mostly within 0.04 eV, but up to 0.12 too low in alloys of very unlike anions, whose highest, partly localised level lay up to 0.18 above it. The small cell also mixes the valleys, so the conduction edge can lie 0.3 eV above the cell's lowest level, and is then uncertain by about 0.1.", "definition": "A barrier is the step in energy that a carrier meets in passing from the first layer into the second, as the mean of the superlattice's two interfaces. For electrons it is the second layer's conduction edge less the first's, and for holes the first layer's valence edge less the second's.", "barriers_eV": {"HSE06": {"electrons": -0.477, "holes": -2.01}, "HSE06 with spin–orbit coupling": {"electrons": -0.477, "holes": -2.062}}, "alignment_as_calculated": "of type I, with both carriers in the second layer, though its smaller barrier is near enough to zero for the method's error to change the type", "first_layer": {"material": "MgS0.5Se0.5", "cell": "one special quasirandom structure of 32 atoms", "unstrained_a_by_Vegards_law_A": 5.79, "mean_strain_in_plane_percent": -2.4, "strain_along_growth_axis_percent": 2.36, "mean_tensile_stress_in_plane_GPa": -2.0, "mean_bond_lengths_A": {"Mg–S": 2.439, "Mg–Se": 2.54}, "band_gap_eV": {"HSE06": 3.898, "HSE06 with spin–orbit coupling": 3.843}, "HSE06_valleys_above_conduction_edge_eV": {"Γ": [0.0], "X": [0.39, 0.39, 0.29], "Δ": [0.58, 0.58, 0.5], "L": [1.77, 1.77, 1.53, 1.53]}, "splitting_of_top_two_valence_bands_from_its_parents_under_this_strain_eV": 0.134, "small_cells_own_highest_level_above_the_valence_edge_eV": 0.041, "structure_before_relaxing": {"cell_A": [[7.992, 0.0, 0.0], [0.0, 11.302, 0.0], [0.0, 0.0, 8.309]], "symbols": ["Mg", "S", "Mg", "S", "Mg", "S", "Mg", "S", "Mg", "Se", "Mg", "S", "Mg", "S", "Mg", "Se", "Mg", "Se", "Mg", "S", "Mg", "S", "Mg", "Se", "Mg", "Se", "Mg", "Se", "Mg", "Se", "Mg", "Se"], "positions_A": [[0.0, 0.0, 1.039], [0.0, 1.413, 3.116], [1.998, 2.826, 3.116], [1.998, 4.238, 1.039], [0.0, 0.0, 5.193], [0.0, 1.413, 7.27], [1.998, 2.826, 7.27], [1.998, 4.238, 5.193], [0.0, 5.651, 1.039], [0.0, 7.064, 3.116], [1.998, 8.476, 3.116], [1.998, 9.889, 1.039], [0.0, 5.651, 5.193], [0.0, 7.064, 7.27], [1.998, 8.476, 7.27], [1.998, 9.889, 5.193], [3.996, 0.0, 1.039], [3.996, 1.413, 3.116], [5.994, 2.826, 3.116], [5.994, 4.238, 1.039], [3.996, 0.0, 5.193], [3.996, 1.413, 7.27], [5.994, 2.826, 7.27], [5.994, 4.238, 5.193], [3.996, 5.651, 1.039], [3.996, 7.064, 3.116], [5.994, 8.476, 3.116], [5.994, 9.889, 1.039], [3.996, 5.651, 5.193], [3.996, 7.064, 7.27], [5.994, 8.476, 7.27], [5.994, 9.889, 5.193]]}, "structure_after_relaxing": {"cell_A": [[7.992, 0.0, 0.0], [0.0, 11.302, 0.0], [0.0, 0.0, 8.382]], "symbols": ["Mg", "S", "Mg", "S", "Mg", "S", "Mg", "S", "Mg", "Se", "Mg", "S", "Mg", "S", "Mg", "Se", "Mg", "Se", "Mg", "S", "Mg", "S", "Mg", "Se", "Mg", "Se", "Mg", "Se", "Mg", "Se", "Mg", "Se"], "positions_A": [[0.069, 0.102, 1.046], [0.028, 1.43, 3.116], [1.929, 2.947, 3.134], [1.974, 4.174, 1.016], [0.002, 0.193, 5.241], [0.032, 1.42, 7.363], [1.997, 2.854, 7.333], [1.968, 4.166, 5.263], [0.001, 5.599, 0.976], [0.022, 6.979, 3.126], [1.998, 8.564, 3.083], [1.977, 9.899, 1.035], [0.06, 5.674, 5.319], [0.02, 7.008, 7.362], [1.933, 8.511, 7.407], [1.974, 9.901, 5.263], [3.928, 0.035, 0.981], [3.963, 1.431, 3.117], [6.055, 2.85, 3.064], [6.02, 4.172, 1.018], [3.988, 0.127, 5.309], [3.973, 1.434, 7.365], [6.004, 2.768, 7.407], [6.026, 4.146, 5.263], [3.996, 5.524, 1.035], [3.977, 6.981, 3.121], [5.995, 8.503, 3.142], [6.016, 9.906, 1.027], [3.939, 5.576, 5.238], [3.973, 6.996, 7.347], [6.052, 8.444, 7.331], [6.013, 9.916, 5.258]]}}, "second_layer": {"material": "GaAs", "cell": "four atoms", "unstrained_a_by_Vegards_law_A": 5.651, "mean_strain_in_plane_percent": 0.0, "strain_along_growth_axis_percent": -0.0, "mean_tensile_stress_in_plane_GPa": -0.0, "mean_bond_lengths_A": {"Ga–As": 2.447}, "band_gap_eV": {"HSE06": 1.412, "HSE06 with spin–orbit coupling": 1.304}, "HSE06_valleys_above_conduction_edge_eV": {"Γ": [-0.0], "L": [0.35, 0.35, 0.35, 0.35], "Δ": [0.62, 0.62, 0.62], "X": [0.65, 0.65, 0.65]}, "r2SCAN_splitting_of_top_two_valence_bands_eV": 0.0, "structure_before_relaxing": {"cell_A": [[3.996, 0.0, 0.0], [0.0, 5.651, 0.0], [0.0, 0.0, 3.996]], "symbols": ["Ga", "As", "Ga", "As"], "positions_A": [[0.0, 0.0, 0.999], [0.0, 1.413, 2.997], [1.998, 2.826, 2.997], [1.998, 4.238, 0.999]]}, "structure_after_relaxing": {"cell_A": [[3.996, 0.0, 0.0], [0.0, 5.651, 0.0], [0.0, 0.0, 3.996]], "symbols": ["Ga", "As", "Ga", "As"], "positions_A": [[0.0, 0.0, 0.999], [0.0, 1.413, 2.997], [1.998, 2.826, 2.997], [1.998, 4.238, 0.999]]}}, "superlattice_before_relaxing": {"cell_A": [[7.992, 0.0, 0.0], [0.0, 11.302, 0.0], [0.0, 0.0, 32.747]], "symbols": ["Mg", "S", "Mg", "S", "Mg", "S", "Mg", "S", "Mg", "Se", "Mg", "S", "Mg", "S", "Mg", "Se", "Mg", "Se", "Mg", "S", "Mg", "S", "Mg", "Se", "Mg", "Se", "Mg", "Se", "Mg", "Se", "Mg", "Se", "Mg", "S", "Mg", "S", "Mg", "S", "Mg", "S", "Mg", "Se", "Mg", "S", "Mg", "S", "Mg", "Se", "Mg", "Se", "Mg", "S", "Mg", "S", "Mg", "Se", "Mg", "Se", "Mg", "Se", "Mg", "Se", "Mg", "Se", "Ga", "As", "Ga", "As", "Ga", "As", "Ga", "As", "Ga", "As", "Ga", "As", "Ga", "As", "Ga", "As", "Ga", "As", "Ga", "As", "Ga", "As", "Ga", "As", "Ga", "As", "Ga", "As", "Ga", "As", "Ga", "As", "Ga", "As", "Ga", "As", "Ga", "As", "Ga", "As", "Ga", "As", "Ga", "As", "Ga", "As", "Ga", "As", "Ga", "As", "Ga", "As", "Ga", "As", "Ga", "As", "Ga", "As", "Ga", "As", "Ga", "As", "Ga", "As"], "positions_A": [[0.069, 0.102, 1.046], [0.028, 1.43, 3.116], [1.929, 2.947, 3.134], [1.974, 4.174, 1.016], [0.002, 0.193, 5.241], [0.032, 1.42, 7.363], [1.997, 2.854, 7.333], [1.968, 4.166, 5.263], [0.001, 5.599, 0.976], [0.022, 6.979, 3.126], [1.998, 8.564, 3.083], [1.977, 9.899, 1.035], [0.06, 5.674, 5.319], [0.02, 7.008, 7.362], [1.933, 8.511, 7.407], [1.974, 9.901, 5.263], [3.928, 0.035, 0.981], [3.963, 1.431, 3.117], [6.055, 2.85, 3.064], [6.02, 4.172, 1.018], [3.988, 0.127, 5.309], [3.973, 1.434, 7.365], [6.004, 2.768, 7.407], [6.026, 4.146, 5.263], [3.996, 5.524, 1.035], [3.977, 6.981, 3.121], [5.995, 8.503, 3.142], [6.016, 9.906, 1.027], [3.939, 5.576, 5.238], [3.973, 6.996, 7.347], [6.052, 8.444, 7.331], [6.013, 9.916, 5.258], [0.069, 0.102, 9.428], [0.028, 1.43, 11.498], [1.929, 2.947, 11.516], [1.974, 4.174, 9.398], [0.002, 0.193, 13.623], [0.032, 1.42, 15.745], [1.997, 2.854, 15.715], [1.968, 4.166, 13.645], [0.001, 5.599, 9.358], [0.022, 6.979, 11.508], [1.998, 8.564, 11.465], [1.977, 9.899, 9.417], [0.06, 5.674, 13.7], [0.02, 7.008, 15.744], [1.933, 8.511, 15.788], [1.974, 9.901, 13.645], [3.928, 0.035, 9.363], [3.963, 1.431, 11.499], [6.055, 2.85, 11.446], [6.02, 4.172, 9.4], [3.988, 0.127, 13.691], [3.973, 1.434, 15.747], [6.004, 2.768, 15.788], [6.026, 4.146, 13.645], [3.996, 5.524, 9.417], [3.977, 6.981, 11.502], [5.995, 8.503, 11.524], [6.016, 9.906, 9.408], [3.939, 5.576, 13.62], [3.973, 6.996, 15.729], [6.052, 8.444, 15.713], [6.013, 9.916, 13.639], [0.0, 0.0, 17.762], [0.0, 1.413, 19.76], [1.998, 2.826, 19.76], [1.998, 4.238, 17.762], [0.0, 0.0, 21.758], [0.0, 1.413, 23.756], [1.998, 2.826, 23.756], [1.998, 4.238, 21.758], [0.0, 0.0, 25.754], [0.0, 1.413, 27.752], [1.998, 2.826, 27.752], [1.998, 4.238, 25.754], [0.0, 0.0, 29.75], [0.0, 1.413, 31.748], [1.998, 2.826, 31.748], [1.998, 4.238, 29.75], [0.0, 5.651, 17.762], [0.0, 7.064, 19.76], [1.998, 8.476, 19.76], [1.998, 9.889, 17.762], [0.0, 5.651, 21.758], [0.0, 7.064, 23.756], [1.998, 8.476, 23.756], [1.998, 9.889, 21.758], [0.0, 5.651, 25.754], [0.0, 7.064, 27.752], [1.998, 8.476, 27.752], [1.998, 9.889, 25.754], [0.0, 5.651, 29.75], [0.0, 7.064, 31.748], [1.998, 8.476, 31.748], [1.998, 9.889, 29.75], [3.996, 0.0, 17.762], [3.996, 1.413, 19.76], [5.994, 2.826, 19.76], [5.994, 4.238, 17.762], [3.996, 0.0, 21.758], [3.996, 1.413, 23.756], [5.994, 2.826, 23.756], [5.994, 4.238, 21.758], [3.996, 0.0, 25.754], [3.996, 1.413, 27.752], [5.994, 2.826, 27.752], [5.994, 4.238, 25.754], [3.996, 0.0, 29.75], [3.996, 1.413, 31.748], [5.994, 2.826, 31.748], [5.994, 4.238, 29.75], [3.996, 5.651, 17.762], [3.996, 7.064, 19.76], [5.994, 8.476, 19.76], [5.994, 9.889, 17.762], [3.996, 5.651, 21.758], [3.996, 7.064, 23.756], [5.994, 8.476, 23.756], [5.994, 9.889, 21.758], [3.996, 5.651, 25.754], [3.996, 7.064, 27.752], [5.994, 8.476, 27.752], [5.994, 9.889, 25.754], [3.996, 5.651, 29.75], [3.996, 7.064, 31.748], [5.994, 8.476, 31.748], [5.994, 9.889, 29.75]]}, "superlattice_after_relaxing": {"cell_A": [[7.992, 0.0, 0.0], [0.0, 11.302, 0.0], [0.0, 0.0, 32.747]], "symbols": ["Mg", "S", "Mg", "S", "Mg", "S", "Mg", "S", "Mg", "Se", "Mg", "S", "Mg", "S", "Mg", "Se", "Mg", "Se", "Mg", "S", "Mg", "S", "Mg", "Se", "Mg", "Se", "Mg", "Se", "Mg", "Se", "Mg", "Se", "Mg", "S", "Mg", "S", "Mg", "S", "Mg", "S", "Mg", "Se", "Mg", "S", "Mg", "S", "Mg", "Se", "Mg", "Se", "Mg", "S", "Mg", "S", "Mg", "Se", "Mg", "Se", "Mg", "Se", "Mg", "Se", "Mg", "Se", "Ga", "As", "Ga", "As", "Ga", "As", "Ga", "As", "Ga", "As", "Ga", "As", "Ga", "As", "Ga", "As", "Ga", "As", "Ga", "As", "Ga", "As", "Ga", "As", "Ga", "As", "Ga", "As", "Ga", "As", "Ga", "As", "Ga", "As", "Ga", "As", "Ga", "As", "Ga", "As", "Ga", "As", "Ga", "As", "Ga", "As", "Ga", "As", "Ga", "As", "Ga", "As", "Ga", "As", "Ga", "As", "Ga", "As", "Ga", "As", "Ga", "As", "Ga", "As"], "positions_A": [[0.074, -0.024, 1.117], [0.026, 1.306, 3.167], [1.936, 2.801, 3.137], [1.987, 4.08, 1.014], [0.007, 0.047, 5.264], [0.025, 1.29, 7.372], [1.993, 2.717, 7.339], [1.974, 4.024, 5.267], [0.002, 5.507, 1.009], [0.026, 6.834, 3.182], [1.997, 8.409, 3.068], [1.984, 9.755, 1.012], [0.065, 5.519, 5.352], [0.021, 6.871, 7.376], [1.932, 8.372, 7.388], [1.973, 9.756, 5.243], [3.924, -0.079, 1.041], [3.967, 1.298, 3.174], [6.052, 2.715, 3.046], [6.004, 4.083, 0.996], [3.988, -0.029, 5.341], [3.972, 1.301, 7.379], [5.999, 2.643, 7.397], [6.02, 4.014, 5.249], [3.993, 5.481, 1.005], [3.971, 6.838, 3.153], [5.996, 8.334, 3.157], [6.009, 9.776, 1.049], [3.934, 5.444, 5.265], [3.973, 6.867, 7.362], [6.057, 8.303, 7.327], [6.017, 9.773, 5.253], [0.067, -0.032, 9.432], [0.025, 1.293, 11.493], [1.931, 2.791, 11.495], [1.973, 4.043, 9.395], [0.002, 0.044, 13.606], [0.015, 1.286, 15.745], [1.995, 2.729, 15.69], [1.971, 4.021, 13.609], [0.002, 5.47, 9.372], [0.024, 6.838, 11.526], [1.994, 8.424, 11.416], [1.976, 9.769, 9.386], [0.061, 5.515, 13.717], [0.009, 6.898, 15.754], [1.927, 8.404, 15.711], [1.971, 9.769, 13.568], [3.931, -0.1, 9.372], [3.969, 1.288, 11.511], [6.056, 2.71, 11.421], [6.017, 4.046, 9.388], [3.991, -0.036, 13.698], [3.981, 1.293, 15.765], [5.998, 2.672, 15.766], [6.022, 4.009, 13.603], [3.993, 5.396, 9.429], [3.973, 6.847, 11.515], [5.998, 8.356, 11.504], [6.016, 9.769, 9.398], [3.938, 5.432, 13.628], [3.987, 6.916, 15.714], [6.065, 8.383, 15.715], [6.019, 9.778, 13.598], [0.004, 0.064, 17.819], [-0.001, 1.569, 19.746], [1.995, 2.982, 19.763], [1.993, 4.311, 17.73], [-0.0, 0.143, 21.744], [0.001, 1.561, 23.745], [1.998, 2.977, 23.762], [1.999, 4.388, 21.763], [0.001, 0.153, 25.749], [-0.001, 1.557, 27.753], [1.998, 2.97, 27.768], [1.997, 4.384, 25.766], [0.001, 0.159, 29.762], [0.006, 1.504, 31.789], [1.994, 2.882, 31.678], [1.998, 4.4, 29.763], [0.003, 5.694, 17.831], [-0.001, 7.227, 19.734], [1.998, 8.642, 19.76], [1.993, 9.988, 17.732], [0.0, 5.802, 21.736], [0.001, 7.211, 23.742], [1.998, 8.626, 23.769], [1.999, 10.034, 21.769], [0.0, 5.799, 25.743], [-0.001, 7.215, 27.737], [1.998, 8.627, 27.77], [1.998, 10.04, 25.767], [0.003, 5.814, 29.739], [0.004, 7.144, 31.771], [1.996, 8.525, 31.691], [2.0, 10.046, 29.777], [3.993, 0.054, 17.814], [3.997, 1.569, 19.737], [5.997, 2.987, 19.775], [5.999, 4.317, 17.747], [3.996, 0.147, 21.738], [3.995, 1.562, 23.74], [5.994, 2.975, 23.769], [5.993, 4.389, 21.774], [3.996, 0.151, 25.742], [3.997, 1.559, 27.741], [5.994, 2.974, 27.774], [5.995, 4.384, 25.77], [3.995, 0.165, 29.748], [3.991, 1.513, 31.771], [5.998, 2.871, 31.683], [5.994, 4.4, 29.773], [3.992, 5.67, 17.868], [3.997, 7.225, 19.749], [5.994, 8.648, 19.75], [5.999, 9.992, 17.72], [3.996, 5.805, 21.751], [3.995, 7.212, 23.753], [5.994, 8.624, 23.762], [5.993, 10.033, 21.763], [3.996, 5.797, 25.749], [3.997, 7.214, 27.741], [5.994, 8.631, 27.756], [5.994, 10.042, 25.756], [3.993, 5.819, 29.745], [3.991, 7.144, 31.782], [5.996, 8.504, 31.652], [5.992, 10.046, 29.76]]}, "run_times": ["r²SCAN+rVV10 relaxation of a strained layer in VASP, 2 runs (4 to 32 atoms): 31 to 3,789 s each on 16 vCPUs (AMD EPYC, Intel Xeon).", "r²SCAN and HSE06 levels of a strained layer in VASP, 2 runs (4 to 32 atoms): 118 to 795 s each on 16 vCPUs (AMD EPYC, Intel Xeon).", "r²SCAN levels of a strained layer, without and with spin–orbit coupling, in VASP, 2 runs (4 to 32 atoms): 30 to 644 s each on 16 vCPUs (AMD EPYC).", "r²SCAN relaxation of the superlattice in VASP (128 atoms): 2,003 s on 60 vCPUs (AMD EPYC)."]}